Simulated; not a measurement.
{"formula": "La3AgAu2", "space_group": "P4/mmm", "property": "Bader charges", "method": {"name": "r²SCAN, with Bader's analysis of the density", "program": "our DFT code", "known_error": "In our tests on over 100 crystals, our DFT code's and VASP's mean charges of an element differed by 0.01 e in the median, and by about 0.3 e at most, in perchlorates, where our DFT code's match a calculation with all the electrons."}, "notes": ["Sites are numbered by element in the order of the structure's list, and are given only where an element's atoms differ by 0.05 e or more.", "A Bader charge is not an oxidation state: in a salt it's usually smaller, and in an alloy it also counts how the atoms share the space.", "Our own script averages the atoms' charges, and gives any maximum of the density on a bond between two like atoms of a non-metal or metalloid to those atoms.", "Electrons between the atoms, as in an electride, count as an atom's unless the density has a maximum there.", "The values leave out spin–orbit coupling."], "structure": {"cell": {"a": 3.796, "c": 11.307}, "sites": [["La", "1a", 0, 0, 0], ["La", "2g", 0, 0, 0.327], ["Ag", "1d", 0.5, 0.5, 0.5], ["Au", "2h", 0.5, 0.5, 0.1684]], "relaxed_in": "r²SCAN", "starting_structure": "a calculated one from the Alexandria database"}, "values": {"mean_charges_e": {"La": 1.44, "Ag": -1.22, "Au": -1.55}, "charges_of_unlike_sites_e": {"La1": 1.49, "La2": 1.41}, "mean_basin_volumes_Å3": {"La": 23.4, "Ag": 30.1, "Au": 31.2}}, "ground_state": {"method": "r²SCAN", "program": "our DFT code", "energy_above_hull_meV_per_atom": 44, "magnetic_order": "none"}, "run_times": {"this_property": ["Our DFT code, r²SCAN single point with Bader charges (6 atoms, 486 k-points): 20 s on 4 vCPUs (AMD EPYC)."]}}